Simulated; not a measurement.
{"formula": "La3Si2O7Cl3", "space_group": "P2_1", "property": "band gap under pressure", "method": {"name": "r²SCAN, from cells of slightly less and more volume with the shape and atoms relaxed, at 0 K", "program": "dft", "known_error": "In our tests of r²SCAN on nine mostly stiff crystals without moments, the gap's dE/d ln V was on average 1.0 eV from the measured one and its dE/dP 7 meV per GPa, though a soft crystal's error per GPa can be many times that."}, "notes": ["The remaining notes are on the crystal's structure and ground state.", "The gap in r²SCAN is typically 20 to 30% too narrow, by our tests."], "structure": {"cell": {"a": 5.382, "b": 12.168, "c": 7.929, "beta": 108.82}, "sites": [["La", "2a", 0.0229, 0, 0.4213], ["La", "2a", 0.2878, 0.9745, 0.9707], ["La", "2a", 0.4359, 0.2535, 0.2999], ["Si", "2a", 0.217, 0.6611, 0.9347], ["Si", "2a", 0.3903, 0.5494, 0.3156], ["O", "2a", 0.0884, 0.1226, 0.129], ["O", "2a", 0.1008, 0.5075, 0.3072], ["O", "2a", 0.2698, 0.7876, 0.9021], ["O", "2a", 0.359, 0.5935, 0.811], ["O", "2a", 0.377, 0.6219, 0.1381], ["O", "2a", 0.4125, 0.9487, 0.6966], ["O", "2a", 0.4474, 0.1112, 0.5031], ["Cl", "2a", 0.0122, 0.75, 0.4937], ["Cl", "2a", 0.1593, 0.3743, 0.9405], ["Cl", "2a", 0.4583, 0.8803, 0.3362]], "relaxed_in": "r²SCAN", "starting_structure": "a measured one from the Crystallography Open Database"}, "values": {"gap_slope_with_pressure_meV_per_GPa": 44.6, "gap_slope_with_log_volume_eV": -3.79, "least_direct_gap_slope_with_log_volume_eV": -3.81, "hydrostatic_bulk_modulus_GPa": 85.0}, "ground_state": {"method": "r²SCAN", "program": "dft", "energy_above_hull_meV_per_atom": 0, "band_gap_eV": 4.83, "magnetic_order": "none"}, "notes_on_the_results": {"notes": ["With 2% less and more volume (steps of 0.02 in ln V), and the shape and atoms relaxed, the pressure changes by +1.78 and −1.62 GPa, which is a bulk modulus of 85.0 GPa. Each 1% of volume changes a by 0.31%, b by 0.39% and c by 0.29%, and the angles too.", "The r²SCAN gap changes by +76 meV when squeezed and by −75 meV when stretched, so dE/d ln V is −3.79 eV and dE/dP is 44.6 meV per GPa.", "The least direct gap changes by +77 meV when squeezed and by −76 meV when stretched, so its dE/d ln V is −3.81 eV and its dE/dP is 44.9 meV per GPa."]}, "run_times": {"this_property": ["r²SCAN relaxation in a fixed cell, 7 runs (30 atoms, 80 k-points): from 61 s (7 steps) to 3.3 min (5 steps) on 16 vCPUs, summing to 16 min.", "r²SCAN single point with band energies, 3 runs (30 atoms, 24 k-points): from 11 s (bands at 31 k-points) to 33 s (bands at 32 k-points) on 16 vCPUs, summing to 57 s.", "Together these used 4.5 vCPU-hours."]}}